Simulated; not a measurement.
{"formula": "Sb2O3", "space_group": "Pccn", "property": "point defect", "of": {"defect": "N on O's site", "site": ["O", "8e", 0.152, 0.0592, 0.8567]}, "method": {"name": "HSE06 supercell at one k-point, with the atoms held where r²SCAN left them after a search in PBEsol, and corrected for its size", "program": "VASP 6.6.1, with our DFT code for the band gap and the permittivities, and pydefect 0.10.1 for the correction", "known_error": "Only two deep acceptors' levels were checked, which were 0.06 and 0.13 eV deeper than measured; it binds localised holes less deeply than our study in r²SCAN, by up to 2 eV in the widest gaps."}, "notes": ["VASP then ran HSE06 on four of the defect's structures and on the perfect cell, with the atoms held. Those are the states that were stable in r²SCAN or might become so, and the hybrid hasn't tested any other charge. The valence-band top is the perfect cell's highest level, moved by r²SCAN's step from its k-point to the true top, and the gap of 3.2 eV is HSE06's by our DFT code. These values leave out spin–orbit coupling, which hardly changes the ground state's gap.", "Only the nearest neighbours are listed, so longer bonds may be left out.", "The remaining notes are on the crystal's structure and ground state.", "The gap in r²SCAN is typically 20 to 30% too narrow, by our tests."], "caution": "Some of these results are doubtful; see the notes after them.", "values": {"host_band_gap_eV": 3.19, "stable_charges": [1, -1], "transition_levels": [{"charges": "+1/-1", "above_valence_band_eV": 0.71, "below_conduction_band_eV": 2.48}]}, "structure": {"cell": {"a": 5.029, "b": 12.519, "c": 5.438}, "sites": [["Sb", "8e", 0.0465, 0.1274, 0.1786], ["O", "4c", 0.25, 0.25, 0.5247], ["O", "8e", 0.152, 0.0592, 0.8567]], "relaxed_in": "r²SCAN", "starting_structure": "a measured one from the Crystallography Open Database"}, "ground_state": {"method": "r²SCAN", "program": "our DFT code", "energy_above_hull_meV_per_atom": 0, "magnetic_order": "none"}, "notes_on_the_results": {"notes": ["Charges from +1 to −1 were calculated, in a supercell of 80 atoms whose images lie 10.9 Å apart. There, at one mean-value k-point, away from Γ, VASP relaxed eleven defect structures with PBEsol, and then, with r²SCAN, the best at each charge that the defect held. A relaxation stops, often at its first step in the second functional, once it is predicted to gain under 4 meV more in the first or 8 meV in the second, and that gain is counted. One that runs out of steps may have up to 50 meV left. The size correction (after Kumagai and Oba) uses a static permittivity taken as 13 to over 200 by axis. In our DFT code's perturbation theory with r²SCAN a polar vibration is too near zero in frequency to fix the permittivity, and that vibration is taken as real and very soft. Of two sites it is on the one that is lowest at a charge of −1, by 0.18 eV in PBEsol. Its other charges were started only there, and on another site its levels may differ.", "As the Fermi level rises through the gap, the defect's charge goes from +1 to −1. (+1/−1) lies 0.71 eV above the valence-band top and 2.48 eV below the conduction-band bottom. It takes more than one electron at once (negative U), and there the charge 0 lies 0.22 eV higher.", "Counting from the valence-band top, the study from r²SCAN's energies, in the same gap, has (+1/0) at 0.58 eV; (0/−1) at 0.70 eV. That study's energy at a charge of 0 isn't plain r²SCAN's, whose self-interaction tends to spread a carrier. The trapped hole's energy is taken from its orbital, as calculated in the same structure without that carrier.", "At a charge of −1, it has 3 Sb at 2.02 to 2.12 Å, where O had 2 Sb at 1.99 to 2.02 Å. At a charge of +1, it has 3 Sb at 1.97 to 2.20 Å, where O had 2 Sb at 1.99 to 2.02 Å, and one O atom has moved 1.1 Å off its site.", "With self-interaction taken out, the study in r²SCAN traps a hole 0.70 eV from the valence-band top, at a charge of 0. Methods can differ by half an eV or more on such a carrier, even on one structure.", "HSE06 often makes so wide a gap too narrow, by a few tenths of an eV or, in the widest, by over 2 eV, so levels may lie further from one edge or both than is given, and one just inside the true gap may be missed.", "Another form of this crystal is 2 meV per atom lower, so this one may be unstable to a distortion that this supercell can't hold.", "The remaining notes are on the crystal's structure and ground state.", "The crystal's relaxation moved far from the starting structure."]}, "run_times": {"this_property": ["Our DFT code, r²SCAN single point, 2 runs (20 atoms): 8 s (36 k-points) and 15 s (120 k-points) on 4 vCPUs (AMD EPYC).", "Our DFT code, HSE06 single point (20 atoms, 36 k-points): 53 s on 16 vCPUs (AMD EPYC).", "Our DFT code, r²SCAN single point with band energies (20 atoms, 64 k-points, bands at 4 k-points): 12 s on 4 vCPUs (AMD EPYC).", "Our DFT code, r²SCAN DFPT Γ-point phonons, permittivity and Born charges with their ground state (20 atoms, 48 k-points, further k-points of its own for the field's response): 69 s on 16 vCPUs (AMD EPYC).", "Our DFT code, r²SCAN DFPT Γ-point phonons with their ground state (20 atoms, 160 k-points): 1.7 min on 16 vCPUs (AMD EPYC).", "pydefect, finite-size charge corrections, 20 runs: 3 to 6 s each on 4 vCPUs, summing to 85 s.", "Its runs, timed or not, include those on the perfect crystal, and the semilocal search for the defect's structures."]}}